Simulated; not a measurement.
{"formula": "Sc6IrPt5", "space_group": "Cmmm", "property": "orbital make-up of the electronic states", "method": {"name": "r²SCAN, with Löwdin's projections of the states", "program": "our DFT code", "known_error": "In our tests on 61 crystals, our DFT code and VASP agreed within 0.05 eV on a centre and 1 point on a share nine times in ten, but another choice of orbitals often changes a share by 10 to 60% of itself, and typically moves a centre by 0.1 eV, or by 0.3 for an early metal's d and 0.7 for a metal's p."}, "notes": ["Our DFT code projects the states on free atoms' orbitals, made orthogonal by Löwdin's method, and our own script averages over energy, so counts and shares are approximate.", "A shell's centre is the mean energy of the middle 80% of its filled states, over all its element's atoms, and its marks are the means around their 10% and 90% points. Its count includes its share of the bonds, so a formally empty shell has one too.", "Energies are from the Fermi level, and states are counted down to −12 eV, or −17 for Sc 3d. A shell may have gaps between its marks, so its centre is a mean and needn't be a level. Weight in a distant band can pull a mark far out, and the centre too.", "Densities of states are of both spins, and are converged to about 5%, except beside narrow peaks and in dips. Those at the Fermi level are averaged over about 0.1 eV, so beside a steep edge they take in its tail.", "The rest of the states lies in shells that aren't named, such as most elements' outer s, or in no orbital, as between the atoms. Most metals' empty p shells aren't projected on, so their neighbours' counts and shares take in part of that weight.", "The d shell of Sc is wide enough to take in part of the neighbours' states, so its weight in the filled states and at the Fermi level can be too high.", "These states are calculated without spin–orbit coupling, which would split Ir 5d and Pt 5d."], "structure": {"cell": {"a": 4.643, "b": 13.929, "c": 6.507}, "sites": [["Sc", "4k", 0, 0, 0.2479], ["Sc", "8n", 0, 0.3348, 0.2484], ["Ir", "2b", 0.5, 0, 0], ["Pt", "2c", 0.5, 0, 0.5], ["Pt", "4i", 0, 0.1647, 0], ["Pt", "4j", 0, 0.1682, 0.5]], "relaxed_in": "r²SCAN", "starting_structure": "a calculated one from the Alexandria database"}, "values": {"filled_shells": {"Sc 3d": {"electrons_per_atom": 1.8, "centre_eV": -3.13, "lower_mark_eV": -5.3, "upper_mark_eV": -0.5}, "Ir 5d": {"electrons_per_atom": 8.1, "centre_eV": -2.96, "lower_mark_eV": -4.6, "upper_mark_eV": -1.7}, "Pt 5d": {"electrons_per_atom": 9.0, "centre_eV": -3.87, "lower_mark_eV": -5.0, "upper_mark_eV": -2.3}}, "states_at_the_fermi_level_per_eV_per_atom": 0.51, "mean_states_per_eV_per_atom_in_ranges_from_the_fermi_level": {"−1.5 to 0 eV": 0.4, "−0.3 to 0 eV": 0.5, "0 to 0.3 eV": 0.58, "0 to 1.5 eV": 0.96}, "shares_at_the_fermi_level_percent": {"Sc 3d": 43, "Pt 5d": 21, "Ir 5d": 7, "the rest": 29}, "states_at_the_fermi_level_per_eV_per_atom_of_its_element": {"Sc 3d": 0.43, "Ir 5d": 0.43, "Pt 5d": 0.26}}, "ground_state": {"method": "r²SCAN", "program": "our DFT code", "energy_above_hull_meV_per_atom": 22, "magnetic_order": "none"}, "notes_on_the_results": {"notes": ["Within 1.5 eV of the Fermi level the density of states, per eV and atom and averaged over about 0.1 eV, is highest (1.71) at +1.45 eV. Within 1.5 eV of the Fermi level it is lowest (0.25) at −0.95 eV.", "The remaining notes are on the crystal's structure and ground state.", "The crystal's relaxation began in space group P2/m with 12 atoms in the primitive cell, and ended within 0.03 Å of the higher symmetry of space group Cmmm."]}, "run_times": {"this_property": ["Our DFT code, r²SCAN single point with density of states (12 atoms, 240 k-points, 1,500-point k-mesh for the density of states): 54 s on 16 vCPUs (AMD EPYC)."]}}